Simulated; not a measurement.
{"formula": "Zn4SeS3", "space_group": "P-43m", "property": "a dopant's or impurity's charge states, levels and formation energy", "of": {"defect": "Pd on Zn's site"}, "series": ["Guests on Zn's site in Zn4SeS3 (P-43m)", "Pd on Zn's site in different crystals"], "results": {"r²SCAN": {"method": {"name": "r²SCAN supercell at one k-point, searched from several starting structures in PBEsol, corrected for its size, and set against HSE06's band edges, with the energies of the states that are stable or nearly so from a larger supercell of 96 atoms", "program": "VASP 6.6.1 for the supercells and the alignment of the band edges, and our DFT code for the host's permittivities, gap in HSE06 and competing phases, with our own scripts for the search, the relaxations and the size correction", "known_error": "As it's run here, against 33 measured levels of 4d and 5d metals on a site (21 in Si or Ge), this method was 0.18 eV off on average, or 14% of the gap (35% at worst), and mostly too high, where guessing mid-gap is 26% off. Any that it didn't find in the gap (5) count as at its edge. That passed our mark. The tests of the method as it's run here weren't blind: the calculation, and our rules for which values count, were refined after results on those cases had been seen, though nothing was fitted to them. Formation energies were checked only for 8 interstitial 3d metals in Si, and were 0.43 eV (16%) from measured ones on average, and mostly too low.", "formation_energies": "They are VASP's, all raised by 0.01 eV, which is our DFT code's difference from it on single points at a charge of 0, each with its own elements. That is because VASP's PAW files here are lighter."}, "values": {"host_band_gap_in_HSE06_eV": 3.03, "stable_charges": [1, 0, -1, -2], "transition_levels": [{"charges": "+1/0", "above_valence_band_eV": 0.64, "below_conduction_band_eV": 2.39}, {"charges": "0/-1", "above_valence_band_eV": 1.59, "below_conduction_band_eV": 1.45}, {"charges": "-1/-2", "above_valence_band_eV": 2.59, "below_conduction_band_eV": 0.44}], "formation_energy_with_fermi_level_at_valence_band_top_eV": {"+1": 1.12, "0": 1.76, "-1": 3.35, "-2": 5.94}, "formation_energy_with_fermi_level_in_mid_gap_eV": 1.76, "growth_for_these_energies": {"favours_the_defect": "most", "chemical_potentials_from_elements_at_0_K_eV": {"Pd": -0.58, "Zn": -1.5}, "in_equilibrium_with": ["the phases into which the crystal would decompose, in its place", "solid PdSe from the Materials Project", "solid ZnSe from the Materials Project"]}, "unpaired_electrons": {"+1": null, "0": 2, "-1": 1, "-2": 0}, "capture_of_a_carrier": {"charge_before": -1, "captures": "hole", "zero_phonon_line_eV": 1.59, "relaxation_energy_eV": 0.27, "mean_phonon_energy_meV": 28, "huang_rhys_factor": 9.6, "classical_barrier_to_nonradiative_capture_eV": 1.63, "emission_peak_if_radiative_eV": 1.32, "emission_width_at_300_K_eV": 0.29}}, "bader_charges": {"method": "Bader's partition of r²SCAN's density in our DFT code, on VASP's structures and spins, in units of e. They are usually much smaller than formal charges.", "by_the_cell's_charge": {"+1": {"guest": 0.5, "atom_that_it_replaces": 0.93, "nearest_neighbours": [{"element": "Se", "count": 1, "mean_charge": -0.61, "in_the_perfect_crystal": -0.84}, {"element": "S", "count": 3, "mean_charge": -0.78, "in_the_perfect_crystal": -0.97}]}, "0": {"guest": 0.43, "atom_that_it_replaces": 0.93, "nearest_neighbours": [{"element": "Se", "count": 1, "mean_charge": -0.67, "in_the_perfect_crystal": -0.84}, {"element": "S", "count": 3, "mean_charge": -0.86, "in_the_perfect_crystal": -0.97}]}, "−1": {"guest": 0.23, "atom_that_it_replaces": 0.93, "nearest_neighbours": [{"element": "Se", "count": 1, "mean_charge": -0.75, "in_the_perfect_crystal": -0.84}, {"element": "S", "count": 3, "mean_charge": -0.91, "in_the_perfect_crystal": -0.97}]}, "−2": {"guest": -0.06, "atom_that_it_replaces": 0.93, "nearest_neighbours": [{"element": "Zn", "count": 1, "mean_charge": 0.92, "in_the_perfect_crystal": 0.94}, {"element": "S", "count": 3, "mean_charge": -0.94, "in_the_perfect_crystal": -0.97}]}}}, "second_code": {"method": "Our DFT code repeated the stable states in r²SCAN as single points on VASP's structures and spins, with its own PAW files and its own energies of the elements. It then searched each for a lower electronic state, with the spin free and the atoms held. The structures, the band edges, any change in a larger supercell and any hydrogen-like estimate are taken from the first calculation, so those aren't checked.", "levels_above_valence_band": {"(+1/0)": {"VASP_eV": 0.64, "dft_eV": 0.63, "difference_as_percent_of_the_gap": -0.3}, "(0/−1)": {"VASP_eV": 1.59, "dft_eV": 1.58, "difference_as_percent_of_the_gap": -0.4}, "(−1/−2)": {"VASP_eV": 2.59, "dft_eV": 2.59, "difference_as_percent_of_the_gap": -0.1}}, "formation_energy_from_the_elements_in_mid_gap": {"VASP_eV": 2.67, "dft_eV": 2.68, "difference_as_percent": 0.4}, "search_by_charge": {"+1": "It found no state more than 0.05 eV lower.", "0": "It found no state more than 0.05 eV lower.", "−1": "It found no state more than 0.05 eV lower.", "−2": "It found no state more than 0.05 eV lower."}}, "g0w0": {"method": "Our DFT code ran G₀W₀ from r²SCAN, without spin–orbit coupling, on the host's own cell, with a k-mesh of 3×3×3, and on the defect's closed shells, with the supercell's 48 sites and one k-point. A closed shell's quasiparticle gives the level with the atoms held, and our own code corrects that for the cell's size, taking its charge as a point. VASP's energy of the relaxation that follows is added where an electron leaves, and subtracted where one arrives. A level that takes several electrons at once is the mean of its steps. These levels weren't converged in the cell's size or checked against measurements, and a d or f level can depend strongly on the functional from which G₀W₀ starts.", "host's_gap_eV": 3.4, "levels": {"(−1/−2)": {"r²SCAN's_level_as_percent_of_HSE06's_gap": 85, "G₀W₀'s_level_above_its_valence_band_eV": 2.98, "as_percent_of_its_gap": 88, "steps": [{"from_charge": -2, "to_charge": -1, "G₀W₀'s_level_with_the_atoms_held_eV": 2.38, "r²SCAN's_relaxation_energy_eV": 0.59, "change_in_a_larger_supercell_eV": 0.01}]}}}}, "HSE06": {"method": {"name": "HSE06 supercell at one k-point, with the atoms relaxed from where r²SCAN left them after a search in PBEsol, and corrected for its size, with r²SCAN's changes of energy in a larger supercell of 96 atoms", "program": "Our DFT code, after the semilocal runs in VASP 6.6.1, with our own scripts for the search, the relaxations and the size correction", "known_error": "As it's run here, against 33 measured levels of 4d and 5d metals on a site (21 in Si or Ge), this method was 0.12 eV off on average, or 10% of the gap (32% at worst), and mostly too high, where guessing mid-gap is 26% off. Any that it didn't find in the gap (6) count as at its edge. That passed our mark. The tests of the method as it's run here weren't blind: the calculation, and our rules for which values count, were refined after results on those cases had been seen, though nothing was fitted to them."}, "values": {"host_band_gap_eV": 3.03, "stable_charges": [1, 0, -1, -2], "transition_levels": [{"charges": "+1/0", "above_valence_band_eV": 0.41, "below_conduction_band_eV": 2.62}, {"charges": "0/-1", "above_valence_band_eV": 1.46, "below_conduction_band_eV": 1.58}, {"charges": "-1/-2", "above_valence_band_eV": 2.74, "below_conduction_band_eV": 0.3}], "capture_of_a_carrier": {"charge_before": 0, "captures": "electron", "zero_phonon_line_eV": 1.58, "relaxation_energy_eV": 0.29, "mean_phonon_energy_meV": 33, "huang_rhys_factor": 8.9, "emission_peak_if_radiative_eV": 1.28, "emission_width_at_300_K_eV": 0.31}}}, "DD-RSH-CAM": {"method": {"name": "DD-RSH-CAM supercell at one k-point, with the atoms relaxed from where r²SCAN left them after a search in PBEsol, and corrected for its size, with r²SCAN's changes of energy in a larger supercell of 96 atoms", "program": "Our DFT code, after the semilocal runs in VASP 6.6.1, with our own scripts for the search, the relaxations and the size correction", "known_error": "As it's run here, against 31 measured levels of 4d and 5d metals on a site (21 in Si or Ge), this method was 0.17 eV off on average, or 13% of the gap (32% at worst), and mostly too high, where guessing mid-gap is 25% off. Any that it didn't find in the gap (6) count as at its edge. That passed our mark. It gave no value for 2 more. The tests of the method as it's run here weren't blind: the calculation, and our rules for which values count, were refined after results on those cases had been seen, though nothing was fitted to them."}, "values": {"host_band_gap_eV": 3.71, "stable_charges": [1, 0, -1, -2], "transition_levels": [{"charges": "+1/0", "above_valence_band_eV": 0.63, "below_conduction_band_eV": 3.08}, {"charges": "0/-1", "above_valence_band_eV": 1.85, "below_conduction_band_eV": 1.85}, {"charges": "-1/-2", "above_valence_band_eV": 3.38, "below_conduction_band_eV": 0.33}], "capture_of_a_carrier": {"charge_before": -1, "captures": "hole", "zero_phonon_line_eV": 1.85, "relaxation_energy_eV": 0.32, "mean_phonon_energy_meV": 30, "huang_rhys_factor": 10.6, "classical_barrier_to_nonradiative_capture_eV": 1.85, "emission_peak_if_radiative_eV": 1.54, "emission_width_at_300_K_eV": 0.32}}}}, "formation_energy_from_the_elements_in_mid_gap": {"about": "The guest comes from its element at 0 K, and any atom that it replaces returns to its own, so no compound limits their chemical potentials. The Fermi level is in the middle of HSE06's gap, and each method has its own lowest charge there. The elements have r²SCAN's structures and magnetic orders in each method, but for weak moments and moves worth under 0.05 eV, and any change that r²SCAN found in a larger supercell is added in each. Unless it's noted otherwise, the r²SCAN and rev-vdW-DF2 values are VASP's, shifted by our DFT code's difference from it on single points in r²SCAN. The HSE06 value comes from the same code and supercells as its levels, with no dispersion forces. The rev-vdW-DF2 value comes from single points in VASP on r²SCAN's structures and spins, at each charge within 0.5 eV of the lowest in r²SCAN. HSE06's and rev-vdW-DF2's formation energies haven't been checked against measurements. The charge in mid-gap is 0 in r²SCAN, −1 in HSE06, −1 in rev-vdW-DF2. HSE06's value rests on elemental Pd, and a hybrid is poorly suited to a metal with partly filled d bands.", "r²SCAN": {"program": "VASP, shifted towards our DFT code", "charge": 0, "energy_eV": 2.68}, "HSE06": {"program": "our DFT code", "charge": -1, "energy_eV": 2.44, "by_charge_with_fermi_level_at_valence_band_top_eV": {"+1": 2.09, "0": 2.5, "−1": 3.96, "−2": 6.7}}, "rev-vdW-DF2": {"program": "VASP, shifted towards our DFT code", "charge": -1, "energy_eV": 2.67}, "agreement": {"on_the_sign": "they agree", "spread_eV": 0.24, "spread_as_percent_of_the_mean_size": 9}}, "explaining_quantities": {"about": "These are for the first supercell, and the charges that came out stable, except those whose energy is only an estimate. Each functional relaxes from the last one's structure, and stops once it's predicted to gain under 8 meV more (16 in r²SCAN, after its first step), so distances may be a few hundredths of an Å off its own minimum, or still the last one's. One k-point can split bonds that should be equal, by as much as 6% for a soft centre in a narrow gap, and so a splitting of that size doesn't show a real distortion. A guest's move off its site may be false too. Orbitals are Kohn–Sham ones at the supercell's one k-point, which misses the band edges, and count from that functional's own valence-band top with no correction for the cell's charge, so they aren't transition levels. The nearest atoms needn't all be bonded.", "host_band_edges_on_r²SCAN's_structure_with_the_mean_potentials_aligned": {"r²SCAN": {"valence_band_top_eV": 0.0, "conduction_band_bottom_eV": 2.4}, "HSE06": {"valence_band_top_eV": -0.42, "conduction_band_bottom_eV": 2.62}}, "host_static_permittivity_in_r²SCAN_principal_values": [8.8, 8.8, 8.8], "r²SCAN": {"moments_and_shares": "within VASP's atomic spheres", "nearest_atoms_of_the_replaced_atom_Å": {"S": [2.34, 2.34, 2.34], "Se": [2.42]}, "by_charge": {"+1": {"is_settled": false, "nearest_atoms_Å": {"S": [2.39, 2.39, 2.39], "Se": [2.49]}, "guest_off_its_site_Å": 0.05, "largest_move_of_a_host_atom_Å": 0.07, "the_cell's_moment_μB": 3, "moment_on_the_guest_μB": 1.12, "highest_filled_orbital": {"eV": -0.29, "percent_on_the_guest": 27}, "lowest_empty_orbital": {"eV": 0.28, "percent_on_the_guest": 50}}, "0": {"nearest_atoms_Å": {"S": [2.39, 2.39, 2.44], "Se": [2.55]}, "guest_off_its_site_Å": 0.26, "largest_move_of_a_host_atom_Å": 0.21, "the_cell's_moment_μB": 2, "moment_on_the_guest_μB": 0.95, "highest_filled_orbital": {"eV": 0.2, "percent_on_the_guest": 48}, "lowest_empty_orbital": {"eV": 0.89, "percent_on_the_guest": 60}}, "-1": {"nearest_atoms_Å": {"S": [2.35, 2.35, 2.62], "Se": [2.59]}, "guest_off_its_site_Å": 0.4, "largest_move_of_a_host_atom_Å": 0.23, "the_cell's_moment_μB": 1, "moment_on_the_guest_μB": 0.57, "highest_filled_orbital": {"eV": 1.21, "percent_on_the_guest": 70}, "lowest_empty_orbital": {"eV": 1.72, "percent_on_the_guest": 67}}, "-2": {"nearest_atoms_Å": {"S": [2.39, 2.4, 2.4], "Zn": [2.83, 2.97]}, "guest_off_its_site_Å": 0.86, "largest_move_of_a_host_atom_Å": 0.25, "the_cell's_moment_μB": 0, "highest_filled_orbital": {"eV": 1.49, "percent_on_the_guest": 72}, "lowest_empty_orbital": {"eV": 3.79, "percent_on_the_guest": 15}}}}, "HSE06": {"moments_and_shares": "Hirshfeld's and Voronoi's, in our DFT code", "nearest_atoms_of_the_replaced_atom_Å": {"S": [2.34, 2.34, 2.34], "Se": [2.42]}, "by_charge": {"+1": {"nearest_atoms_Å": {"S": [2.36, 2.36, 2.36], "Se": [2.47]}, "guest_off_its_site_Å": 0.04, "largest_move_of_a_host_atom_Å": 0.05, "the_cell's_moment_μB": 3, "moment_on_the_guest_μB": 1.23, "highest_filled_orbital": {"eV": -0.38, "percent_on_the_guest": 15}, "lowest_empty_orbital": {"eV": 0.93, "percent_on_the_guest": 41}}, "0": {"nearest_atoms_Å": {"S": [2.37, 2.37, 2.4], "Se": [2.48]}, "guest_off_its_site_Å": 0.24, "largest_move_of_a_host_atom_Å": 0.18, "the_cell's_moment_μB": 2, "moment_on_the_guest_μB": 1.04, "highest_filled_orbital": {"eV": 0.08, "percent_on_the_guest": 23}, "lowest_empty_orbital": {"eV": 1.68, "percent_on_the_guest": 50}}, "-1": {"nearest_atoms_Å": {"S": [2.34, 2.34, 2.61], "Se": [2.55]}, "guest_off_its_site_Å": 0.41, "largest_move_of_a_host_atom_Å": 0.21, "the_cell's_moment_μB": 1, "moment_on_the_guest_μB": 0.63, "highest_filled_orbital": {"eV": 0.96, "percent_on_the_guest": 48}, "lowest_empty_orbital": {"eV": 2.71, "percent_on_the_guest": 55}}, "-2": {"nearest_atoms_Å": {"S": [2.38, 2.39, 2.39], "Zn": [2.82, 2.96]}, "guest_off_its_site_Å": 0.87, "largest_move_of_a_host_atom_Å": 0.25, "the_cell's_moment_μB": 0, "highest_filled_orbital": {"eV": 1.42, "percent_on_the_guest": 54}, "lowest_empty_orbital": {"eV": 4.45, "percent_on_the_guest": 9}}}}, "DD-RSH-CAM": {"moments_and_shares": "Hirshfeld's and Voronoi's, in our DFT code", "nearest_atoms_of_the_replaced_atom_Å": {"S": [2.34, 2.34, 2.34], "Se": [2.42]}, "by_charge": {"+1": {"nearest_atoms_Å": {"S": [2.35, 2.35, 2.35], "Se": [2.46]}, "guest_off_its_site_Å": 0.03, "largest_move_of_a_host_atom_Å": 0.05, "the_cell's_moment_μB": 3, "moment_on_the_guest_μB": 1.31, "highest_filled_orbital": {"eV": -0.46, "percent_on_the_guest": 9}, "lowest_empty_orbital": {"eV": 1.64, "percent_on_the_guest": 42}}, "0": {"nearest_atoms_Å": {"S": [2.38, 2.38, 2.41], "Se": [2.5]}, "guest_off_its_site_Å": 0.25, "largest_move_of_a_host_atom_Å": 0.2, "the_cell's_moment_μB": 2, "moment_on_the_guest_μB": 1.17, "highest_filled_orbital": {"eV": -0.04, "percent_on_the_guest": 16}, "lowest_empty_orbital": {"eV": 2.52, "percent_on_the_guest": 51}}, "-1": {"nearest_atoms_Å": {"S": [2.35, 2.36, 2.6], "Se": [2.55]}, "guest_off_its_site_Å": 0.41, "largest_move_of_a_host_atom_Å": 0.23, "the_cell's_moment_μB": 1, "moment_on_the_guest_μB": 0.71, "highest_filled_orbital": {"eV": 0.9, "percent_on_the_guest": 41}, "lowest_empty_orbital": {"eV": 3.81, "percent_on_the_guest": 56}}, "-2": {"nearest_atoms_Å": {"S": [2.38, 2.39, 2.39], "Zn": [2.82, 2.96]}, "guest_off_its_site_Å": 0.87, "largest_move_of_a_host_atom_Å": 0.23, "the_cell's_moment_μB": 0, "highest_filled_orbital": {"eV": 1.47, "percent_on_the_guest": 52}, "lowest_empty_orbital": {"eV": 5.12, "percent_on_the_guest": 9}}}}}, "structure": {"host": {"relaxed_in": "r²SCAN", "relaxed_by": "our DFT code", "cell": {"a": 5.459}, "sites": [["Zn", "4e", 0.2564, 0.2564, 0.2564], ["Se", "1a", 0, 0, 0], ["S", "3c", 0, 0.5, 0.5]], "starting_structure": "an ordered model of a disordered alloy, made by putting other elements into a structure from the Materials Project or the Crystallography Open Database and relaxing it with the learned potential PET-OMat"}, "defect_in_r²SCAN": {"supercell_vectors_Å": [[-5.459, -5.459, 5.459], [-5.459, 5.459, 5.459], [-5.459, 0.0, -10.918]], "the_16_nearest_atoms_from_the_guest_by_charge_Å": {"+1, not settled": [["S", 1.32, -1.47, 1.34], ["S", -1.47, 1.33, 1.34], ["S", 1.34, 1.33, -1.46], ["Se", -1.44, -1.45, -1.43], ["Zn", 0.0, 2.64, 2.65], ["Zn", 2.65, 2.64, 0.0], ["Zn", 2.65, -0.02, 2.66], ["Zn", -0.07, 2.65, -2.85], ["Zn", -2.86, 2.65, -0.05], ["Zn", -2.86, -0.06, 2.66], ["Zn", 2.66, -0.06, -2.86], ["Zn", 2.65, -2.86, -0.03], ["Zn", -0.04, -2.87, 2.66], ["Zn", -2.85, -0.01, -2.84], ["Zn", -0.01, -2.85, -2.84], ["Zn", -2.85, -2.86, 0.0]], "0": [["S", -1.57, 1.08, 1.44], ["S", 1.45, 1.07, -1.57], ["S", 1.3, -1.62, 1.27], ["Se", -1.39, -1.6, -1.41], ["Zn", -0.04, 2.38, 2.64], ["Zn", 2.66, 2.38, -0.05], ["Zn", -2.84, 2.38, -0.02], ["Zn", -0.01, 2.38, -2.86], ["Zn", 2.64, -0.26, 2.63], ["Zn", -2.91, -0.29, 2.71], ["Zn", 2.71, -0.29, -2.92], ["Zn", -0.01, -3.03, 2.61], ["Zn", -2.82, -0.25, -2.84], ["Zn", 2.63, -3.04, -0.03], ["Zn", -2.8, -3.03, -0.03], ["Zn", -0.02, -3.03, -2.81]], "-1": [["S", -1.59, 0.96, 1.45], ["S", 1.45, 0.97, -1.58], ["Se", -1.38, -1.69, -1.39], ["S", 1.35, -1.81, 1.33], ["Zn", -0.05, 2.21, 2.64], ["Zn", 2.66, 2.22, -0.05], ["Zn", -2.84, 2.24, 0.0], ["Zn", 0.0, 2.24, -2.84], ["Zn", 2.64, -0.45, 2.63], ["Zn", 2.72, -0.4, -2.89], ["Zn", -2.9, -0.41, 2.72], ["Zn", -2.81, -0.43, -2.82], ["S", 1.31, 3.61, 1.3], ["Zn", 0.04, -3.17, 2.62], ["Zn", 2.63, -3.17, 0.02], ["Se", -1.41, 3.62, -1.41]], "-2": [["S", 0.88, -2.05, 0.87], ["S", -2.05, 0.91, 0.86], ["S", 0.89, 0.91, -2.04], ["Zn", 1.99, -0.4, 1.97], ["Zn", -0.5, 2.1, 2.05], ["Zn", 2.07, 2.11, -0.51], ["Se", -1.82, -1.77, -1.84], ["S", 0.83, 0.88, 3.57], ["S", 3.6, 0.88, 0.81], ["S", 0.83, 3.62, 0.82], ["Zn", 2.17, -3.29, -0.53], ["Zn", -0.51, -3.3, 2.16], ["Zn", -3.32, -0.47, 2.15], ["Zn", 2.15, -0.47, -3.33], ["Zn", -0.47, 2.19, -3.33], ["Zn", -3.33, 2.2, -0.49]]}}}, "notes": {"on all the methods": ["Charges from +4 to −2 were calculated, in a supercell of 48 atoms whose images lie 9.5 Å apart. There, at one mean-value k-point, away from Γ, VASP relaxed 54 defect structures with PBEsol, and then, with r²SCAN, the best at each charge that the defect held. A relaxation stops, often at its first step in the second functional, once it is predicted to gain under 4 meV more in the first or 8 meV in the second (16 after its first step), and that gain is counted. One that runs out of steps may have up to 50 meV left. The size correction (after Kumagai and Oba) uses a static permittivity of 8.8. Of the structures in PBEsol, 20 began from random distortions, at charges of +2, +1, 0, −1 and −2. Where PBEsol left other forms near the best there, the lowest few were relaxed in r²SCAN too. Last, three in PBEsol began from the best structure of a nearby charge. That stage found no clearly lower state that is counted.", "An electron that might trap itself beside it wasn't sought.", "Only the nearest neighbours are listed, so longer bonds may be left out.", "Every value leaves out spin–orbit coupling, which in r²SCAN narrows the host's gap by 0.05 eV (2%).", "The host was relaxed with its symmetry kept. On a coarser k-mesh that both codes took, VASP's gap with the supercell's PAW files differs from our DFT code's in HSE06 by −0.020 eV (−0.7%), and in DD-RSH-CAM by −0.018 eV (−0.5%).", "DD-RSH-CAM's share of exact exchange comes from the electronic permittivity in r²SCAN, and wasn't made self-consistent. Fitted to the screening in the random-phase approximation on r²SCAN's bands, its inverse range is 1.28 Å⁻¹.", "The search can still miss a lower structure. In 91 settled defects of a random sample, twelve further random starting structures at each charge that they held lowered the least energy at some Fermi level by over 0.1 eV in 11, in r²SCAN's first supercell. The median of those falls was 0.4 eV (17% of the gap), and the largest 1.9 eV. Counting unstable charges too, 27 of 424 states fell by over 0.1 eV. This record's values include no such further random structures.", "To scale any error here, 0.1 eV is 3.3% of this crystal's gap in HSE06. The tests and other runs of ours that the methods' notes cite mostly used earlier builds of the programs."], "on r²SCAN": ["Aligned by the mean electrostatic potential, HSE06's valence-band top lies 0.42 eV below r²SCAN's, and its conduction-band bottom 0.22 eV above r²SCAN's, whose gap is 2.40 eV with the supercell's settings. Unless it is said below, a deep level stays put while those edges move, so its depth changes by that edge's shift.", "With r²SCAN, VASP also relaxed the states that are stable or nearly so in a larger supercell, of 96 atoms whose images lie 13.4 Å apart, and corrected them likewise. That changed their energies by −0.12 eV at +1, +0.02 eV at 0, −0.01 eV at −1 and 0.00 eV at −2. One more state was run in that cell, but at a charge of +2, a carrier that was held in the first cell didn't stay localised there by our test, which can be too strict, so its energy is less sure. The results include those changes, while the structures and the relaxation that follows a capture are the first cell's. Any other charge takes the change of the nearest one that was repeated. Counting from the valence-band top, the first cell alone gave (+1/0) at 0.50 eV; (0/−1) at 1.62 eV; (−1/−2) at 2.58 eV. A still larger cell might move (+1/0) by up to as much again, either way.", "At a charge of 0, with two unpaired electrons and 59% of the atoms' spin on one Pd, it has 3 S at 2.39 to 2.44 Å and 1 Se at 2.55 Å, where Zn had 3 S at 2.34 Å and 1 Se at 2.42 Å, and lies 0.3 Å off the site. At a charge of −1, with one unpaired electron and 69% of the atoms' spin on one Pd, it has 3 S at 2.35 to 2.62 Å and 1 Se at 2.59 Å, where Zn had 3 S at 2.34 Å and 1 Se at 2.42 Å, and lies 0.4 Å off the site. At a charge of +1, with three unpaired electrons and 48% of the atoms' spin on one Pd, it has 3 S at 2.39 Å and 1 Se at 2.49 Å, where Zn had 3 S at 2.34 Å and 1 Se at 2.42 Å. At a charge of −2, it has 3 S at 2.40 Å and 1 Zn at 2.83 Å, where Zn had 3 S at 2.34 Å and 1 Se at 2.42 Å (of which 1 Se is now 3.13 Å away), and lies 0.9 Å off the site.", "These energies put the crystal 8 meV per atom above its competing phases of other formulas, which is within the functional's error, so it is taken as level with them, which narrows the chemical potentials' range or fixes them.", "At a charge of −1 the defect can capture a hole from the valence-band top, which frees 1.59 eV. The atoms then move, by 2.0 amu^½ Å in mass-weighted distance, and give 0.27 eV to phonons, so the emission peaks at 1.32 eV. Of that relaxation, 0.11 eV is the correction for the cell's size, mostly for the ions' polarisation beyond it. The motion and its forces are only those within the cell. By the forces that set off that motion, the phonons' mean energy is 28 meV, and so the Huang–Rhys factor is 9.6. That makes the band 0.20 eV wide at half its height in the cold, and 0.29 eV at 300 K. The two states' parabolas cross 1.6 eV up, which is the classical barrier to capture without light. Any error in HSE06's gap passes into these energies. Stiff modes rule the phonons' mean energy, so the Huang–Rhys factor is a lower bound. This isn't the light of a transition within Pd's own d or f shells, which wasn't calculated. In our tests of an earlier version of this method in GaN, emission peaks were 0.15 to 0.9 eV too low, or 4 to 26% of its gap.", "Where Pd has a partly filled d or f shell, its levels are less sure, since r²SCAN misplaces such a shell. The spin isn't settled, since in the first supercell, with one unpaired electron the charge of +1 lies only about 0.05 eV higher than with three.", "These numbers aren't settled, and are only for information. With the Fermi level at the valence-band top, the formation energy came out at 3.05 eV at a charge of +4 and 2.46 eV at +3.", "With the Fermi level less than 0.07 eV below the conduction-band bottom its energy is below zero, so it would form until it had pushed the Fermi level back.", "HSE06 often makes so wide a gap too narrow, by a few tenths of an eV or, in the widest, by over 2 eV, so levels may lie further from one edge or both than is given, and one just inside the true gap may be missed. The edges' error also passes into the formation energies of charged states, and of those with a shallow or localised carrier.", "The chemical potentials rest on energies at 0 K in r²SCAN, by our DFT code, of the elements, the host and any competing phases, each relaxed within its symmetry and searched for lower magnetic states in small cells. Those phases were picked from lists of known and predicted crystals by earlier calculations and learned potentials' estimates, so one may have been missed. Unmeasured cells that seem to be only the host with a little of the guest weren't counted.", "The formation energy depends only on the difference between the two chemical potentials, and other pairs may give the same."], "on HSE06": ["Our DFT code then relaxed the perfect cell and nine of the defect's structures in HSE06, on the same lattice. The perfect cell's atoms hardly moved. The valence-band top and the gap of 3.03 eV are HSE06's by our DFT code for the crystal's own cell, whose atoms were relaxed likewise, but on a k-mesh and with its symmetry kept. That hardly changed the gap.", "At each structure's end our DFT code searched for a lower electronic state, with the net spin free. The atoms were held in that search, so it can miss a state that is lower only once they have moved. For the states that count it found none more than 0.03 eV lower.", "With r²SCAN, VASP also relaxed the states that are stable or nearly so in a larger supercell, of 96 atoms whose images lie 13.4 Å apart, and corrected them likewise. That changed their energies by −0.12 eV at +1, +0.02 eV at 0, −0.01 eV at −1 and 0.00 eV at −2. One more state was run in that cell, but at a charge of +2, a carrier that was held in the first cell didn't stay localised there by our test, which can be too strict, so its energy is less sure. HSE06 wasn't run in that cell, and its energies at those charges are given the same changes. A still larger cell might move a level by up to as much again, either way. Any other charge takes the change of the nearest one that was repeated.", "As the Fermi level rises through the gap, the defect's charge goes from +1 to 0, then −1, then −2. (+1/0) lies 0.41 eV above the valence-band top and 2.62 eV below the conduction-band bottom. (0/−1) lies 1.46 eV above the valence-band top and 1.58 eV below the conduction-band bottom. (−1/−2) lies 2.74 eV above the valence-band top and 0.30 eV below the conduction-band bottom.", "Counting from the valence-band top, the study from r²SCAN's energies, in the same gap, has (+1/0) at 0.64 eV; (0/−1) at 1.59 eV; (−1/−2) at 2.59 eV.", "At a charge of 0, with two unpaired electrons and 52% of the atoms' spin on one Pd, it has 3 S at 2.37 to 2.40 Å and 1 Se at 2.48 Å, where Zn had 3 S at 2.34 Å and 1 Se at 2.42 Å. At a charge of +1, with three unpaired electrons and 41% of the atoms' spin on one Pd, it has 3 S at 2.36 Å and 1 Se at 2.47 Å, where Zn had 3 S at 2.34 Å and 1 Se at 2.42 Å. At a charge of −1, with one unpaired electron and 63% of the atoms' spin on one Pd, it has 3 S at 2.34 to 2.61 Å and 1 Se at 2.55 Å, where Zn had 3 S at 2.34 Å and 1 Se at 2.42 Å, and lies 0.4 Å off the site. At a charge of −2, it has 3 S at 2.39 Å and 1 Zn at 2.82 Å, where Zn had 3 S at 2.34 Å and 1 Se at 2.42 Å (of which 1 Se is now 3.08 Å away), and lies 0.9 Å off the site.", "The defect's own relaxation in HSE06 gained 0.06 eV at +4, 0.06 eV at +3, 0.03 eV at +2, 0.02 eV at +1, 0.01 eV at 0, 0.01 eV at −1 and 0.01 eV at −2.", "At a charge of 0 the defect can capture an electron from the conduction-band bottom, which frees 1.58 eV. The atoms then move, by 2.3 amu^½ Å in mass-weighted distance, and give 0.29 eV to phonons, so the emission peaks at 1.28 eV. Of that relaxation, 0.11 eV is the correction for the cell's size, mostly for the ions' polarisation beyond it. The motion and its forces are only those within the cell. By the forces that set off that motion, the phonons' mean energy is 33 meV, and so the Huang–Rhys factor is 8.9. That makes the band 0.23 eV wide at half its height in the cold, and 0.31 eV at 300 K. The two states' parabolas cross 1.4 eV up, which is the classical barrier to capture without light. Any error in HSE06's gap passes into these energies. Stiff modes rule the phonons' mean energy, so the Huang–Rhys factor is a lower bound. This isn't the light of a transition within Pd's own d or f shells, which wasn't calculated. This hybrid's light, as it's calculated here, wasn't checked against measurement.", "Where Pd has a partly filled d or f shell, its levels are less sure, since its starting structures and spins come from semilocal functionals, and a hybrid too can misplace such a shell. That near the conduction-band bottom, and at so high a charge, (−1/−2) may not lie in the gap at all, given the error of the correction for the cell's size.", "HSE06 often makes so wide a gap too narrow, by a few tenths of an eV or, in the widest, by over 2 eV, so levels may lie further from one edge or both than is given, and one just inside the true gap may be missed.", "The search can miss holes that are trapped on separate anions, and the hybrid was given a further start for them only where its notes say so, on one choice of atoms. So a state with several holes may lie lower than any here, by some tenths of an eV or more, which would move or add levels on the valence band's side."], "on DD-RSH-CAM": ["Our DFT code then relaxed the perfect cell and nine of the defect's structures in DD-RSH-CAM, on the same lattice. The perfect cell's atoms hardly moved. The valence-band top and the gap of 3.71 eV are DD-RSH-CAM's by our DFT code for the crystal's own cell, whose atoms were relaxed likewise, but on a k-mesh and with its symmetry kept. That widened the gap by 0.01 eV. DD-RSH-CAM's share of exact exchange falls from 100% at short range to 18% at long range, which is the inverse of the crystal's electronic permittivity, and is half way between at 0.4 Å.", "At each structure's end our DFT code searched for a lower electronic state, with the net spin free. The atoms were held in that search, so it can miss a state that is lower only once they have moved. For the states that count it found none more than 0.03 eV lower.", "With r²SCAN, VASP also relaxed the states that are stable or nearly so in a larger supercell, of 96 atoms whose images lie 13.4 Å apart, and corrected them likewise. That changed their energies by −0.12 eV at +1, +0.02 eV at 0, −0.01 eV at −1 and 0.00 eV at −2. One more state was run in that cell, but at a charge of +2, a carrier that was held in the first cell didn't stay localised there by our test, which can be too strict, so its energy is less sure. DD-RSH-CAM wasn't run in that cell, and its energies at those charges are given the same changes. A still larger cell might move a level by up to as much again, either way. Any other charge takes the change of the nearest one that was repeated.", "As the Fermi level rises through the gap, the defect's charge goes from +1 to 0, then −1, then −2. (+1/0) lies 0.63 eV above the valence-band top and 3.08 eV below the conduction-band bottom. (0/−1) lies 1.85 eV above the valence-band top and 1.85 eV below the conduction-band bottom. (−1/−2) lies 3.38 eV above the valence-band top and 0.33 eV below the conduction-band bottom.", "Counting from the valence-band top, the study from r²SCAN's energies, in HSE06's gap of 3.0 eV, has (+1/0) at 0.64 eV; (0/−1) at 1.59 eV; (−1/−2) at 2.59 eV. That puts (+1/0) 2.40 eV, (0/−1) 1.45 eV and (−1/−2) 0.45 eV below HSE06's conduction-band bottom.", "At a charge of 0, with two unpaired electrons and 58% of the atoms' spin on one Pd, it has 3 S at 2.38 to 2.41 Å and 1 Se at 2.50 Å, where Zn had 3 S at 2.34 Å and 1 Se at 2.42 Å, and lies 0.3 Å off the site. At a charge of +1, with three unpaired electrons and 44% of the atoms' spin on one Pd, it has 3 S at 2.35 Å and 1 Se at 2.46 Å, where Zn had 3 S at 2.34 Å and 1 Se at 2.42 Å. At a charge of −1, with one unpaired electron and 72% of the atoms' spin on one Pd, it has 3 S at 2.35 to 2.60 Å and 1 Se at 2.55 Å, where Zn had 3 S at 2.34 Å and 1 Se at 2.42 Å, and lies 0.4 Å off the site. At a charge of −2, it has 3 S at 2.39 Å and 1 Zn at 2.82 Å, where Zn had 3 S at 2.34 Å and 1 Se at 2.42 Å (of which 1 Se is now 3.07 Å away), and lies 0.9 Å off the site.", "The defect's own relaxation in DD-RSH-CAM gained 0.12 eV at +4, 0.08 eV at +3, 0.06 eV at +2, 0.03 eV at +1, 0.02 eV at 0, 0.01 eV at −1 and 0.02 eV at −2.", "At a charge of −1 the defect can capture a hole from the valence-band top, which frees 1.85 eV. The atoms then move, by 2.2 amu^½ Å in mass-weighted distance, and give 0.32 eV to phonons, so the emission peaks at 1.54 eV. Of that relaxation, 0.12 eV is the correction for the cell's size, mostly for the ions' polarisation beyond it. The motion and its forces are only those within the cell. By the forces that set off that motion, the phonons' mean energy is 30 meV, and so the Huang–Rhys factor is 11. That makes the band 0.23 eV wide at half its height in the cold, and 0.32 eV at 300 K. The two states' parabolas cross 1.8 eV up, which is the classical barrier to capture without light. Any error in DD-RSH-CAM's gap passes into these energies. Stiff modes rule the phonons' mean energy, so the Huang–Rhys factor is a lower bound. This isn't the light of a transition within Pd's own d or f shells, which wasn't calculated. This hybrid's light, as it's calculated here, wasn't checked against measurement.", "Where Pd has a partly filled d or f shell, its levels are less sure, since its starting structures and spins come from semilocal functionals, and a hybrid too can misplace such a shell.", "The search can miss holes that are trapped on separate anions, and the hybrid was given a further start for them only where its notes say so, on one choice of atoms. So a state with several holes may lie lower than any here, by some tenths of an eV or more, which would move or add levels on the valence band's side."]}, "run_times": ["HSE06 single point, with a search for lower states, in our DFT code, 2 runs (48 atoms): 119 to 607 s each on 8 vCPUs (AMD EPYC, Intel Xeon).", "HSE06 relaxation, with a search for lower states, in our DFT code, 10 runs (48 atoms): 137 to 910 s each on 8 vCPUs (AMD EPYC, Intel Xeon).", "HSE06 band edges of the host in our DFT code, 2 runs (8 atoms): 8 to 19 s each on 16 vCPUs (AMD EPYC, Intel Xeon).", "HSE06 relaxation of the host's own cell in our DFT code (8 atoms): 12 s on 8 vCPUs (AMD EPYC).", "DD-RSH-CAM single point, with a search for lower states, in our DFT code, 2 runs (48 atoms): 456 to 1,295 s each on 8 vCPUs (Intel Xeon).", "DD-RSH-CAM relaxation, with a search for lower states, in our DFT code, 10 runs (48 atoms): 323 to 2,222 s each on 8 vCPUs (AMD EPYC, Intel Xeon).", "DD-RSH-CAM band edges of the host in our DFT code, 2 runs (8 atoms): 13 to 25 s each on 16 vCPUs (AMD EPYC, Intel Xeon).", "DD-RSH-CAM relaxation of the host's own cell in our DFT code (8 atoms): 11 s on 8 vCPUs (AMD EPYC).", "HSE06 single point of a reference in our DFT code, 2 runs (1 to 2 atoms): 12 to 20 s each on 8 vCPUs (AMD EPYC).", "r²SCAN single point, with a search for lower states, in our DFT code, 5 runs (48 atoms): 27 to 125 s each on 8 vCPUs (AMD EPYC, Intel Xeon).", "r²SCAN single point of a reference in our DFT code, 2 runs (1 to 2 atoms): 4 to 8 s each on 8 vCPUs (AMD EPYC, Intel Xeon).", "G₀W₀ of the host in our DFT code (8 atoms): 8 s on 16 vCPUs (AMD EPYC).", "G₀W₀ of a doped supercell in our DFT code (48 atoms): 35 s on 16 vCPUs (AMD EPYC)."]}